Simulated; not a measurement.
{"formula": "HfPd5As", "space_group": "P4/mmm", "property": "Bader charges", "method": {"name": "r²SCAN, with Bader's analysis of the density", "program": "our DFT code", "known_error": "In our tests on over 100 crystals, our DFT code's and VASP's mean charges of an element differed by 0.01 e in the median, and by about 0.3 e at most, in perchlorates, where our DFT code's match a calculation with all the electrons."}, "notes": ["Sites are numbered by element in the order of the structure's list, and are given only where an element's atoms differ by 0.05 e or more.", "A Bader charge is not an oxidation state: in a salt it's usually smaller, and in an alloy it also counts how the atoms share the space.", "Our own script averages the atoms' charges, and gives any maximum of the density on a bond between two like atoms of a non-metal or metalloid to those atoms.", "Electrons between the atoms, as in an electride, count as an atom's unless the density has a maximum there.", "The values leave out spin–orbit coupling."], "structure": {"cell": {"a": 4.018, "c": 7.035}, "sites": [["Hf", "1a", 0, 0, 0], ["Pd", "1c", 0.5, 0.5, 0], ["Pd", "4i", 0, 0.5, 0.2804], ["As", "1d", 0.5, 0.5, 0.5]], "relaxed_in": "r²SCAN", "starting_structure": "a calculated one from the Alexandria database"}, "values": {"mean_charges_e": {"Hf": 1.88, "Pd": -0.39, "As": 0.05}, "charges_of_unlike_sites_e": {"Pd1": -0.56, "Pd2": -0.34}, "mean_basin_volumes_Å3": {"Hf": 12.5, "Pd": 17.2, "As": 15.3}}, "ground_state": {"method": "r²SCAN", "program": "our DFT code", "energy_above_hull_meV_per_atom": 0, "magnetic_order": "none"}, "run_times": {"this_property": ["Our DFT code, r²SCAN single point with Bader charges (7 atoms, 720 k-points): 22 s on 4 vCPUs (AMD EPYC)."]}}